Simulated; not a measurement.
{"formula": "LaMgCo", "space_group": "Cmcm", "property": "relaxed structure and formation energy", "method": {"name": "r²SCAN", "program": "dft", "known_error": "On magnetic metals in our tests, it missed measured formation enthalpies by 0.08 eV per atom and volumes by 2% on average. Its competing phases and elements may have used any of our builds. Put on one zero, their energies agreed within 0.13 meV per atom in nine of ten, but about one magnetic run in fifty ended in another state."}, "notes": ["A learned potential took the relaxation's first steps, and DFT finished it. No distortion of lower symmetry was looked for, except any that an order of spins or orbitals brings, so the crystal may be unstable against one.", "The hull is built from a list of measured and predicted phases of these elements, in the same method. Most of those were relaxed by a learned potential and then loosely by DFT, which in a few left the potential's cell as it was.", "In our tests the cohesive energies of 22 transition metals missed by 0.4 eV per atom on average, and a compound carries its elements' errors in proportion.", "The states at the Fermi level are averaged over about 0.1 eV.", "The formation energy is relative to double hcp La, hcp Mg and ferromagnetic fcc Co (lower in r²SCAN than its usual form).", "r²SCAN puts the magnetic metals Cr, Fe and Co too low in energy beside many of their compounds, so one that has been made can seem unstable, most of all where that element is among its competing phases. In our tests, the formation energies of CoSb, Co₂P, Zr₂Co, HfCo₂, FeGe, FeSi and Cr₃Si lay about 0.1 to 0.2 eV per atom above measured ones, but those of Pt's alloys with Cr or Fe (CrPt₃, FePt, FePt₃ and Fe₃Pt) lay about as far below.", "r²SCAN can give a metal moments that are too large, or that the real one lacks, and can choose the wrong order."], "values": {"formation_energy_eV_per_atom": -0.022, "energy_above_hull_meV_per_atom": 77, "cohesive_energy_eV_per_atom": 3.48, "band_gap_eV": 0.0, "states_at_fermi_level_per_eV_per_atom": 0.43, "unenhanced_sommerfeld_coefficient_mJ_per_K2_per_mol_of_atoms": 1.01, "density_g_per_cm3": 5.04, "volume_Å3_per_atom": 24.39, "magnetic_order": "antiferromagnetic", "kind_of_order_is_decided_in_this_method": true, "net_moment_μB_per_formula_unit": 0.0, "dimensions_of_bonding": 3, "is_polar": false, "nearest_neighbours_Å": {"Co–Co": 2.26, "La–Co": 3.05, "Mg–Co": 3.11}, "neighbours": {"La": "6 Co (2 at 3.05 and 4 at 3.07 Å), 5 Mg (4 at 3.50 and 1 at 3.59 Å) and 4 La (2 at 3.85 and 2 at 3.92 Å)", "Mg": "1 Co at 3.11 Å, 4 Mg at 3.27 Å and 5 La (4 at 3.50 and 1 at 3.59 Å)", "Co": "2 Co at 2.26 Å (121° apart), 6 La (2 at 3.05 and 4 at 3.07 Å) and 1 Mg at 3.11 Å"}, "lowest_mixture_of_other_formulas": [{"formula": "LaMg3", "space_group": "Fm-3m", "share_of_atoms": 0.444, "formation_energy_eV_per_atom": -0.152, "structure_is_from": "the Materials Project"}, {"formula": "LaCo", "space_group": "P6_3/mmc", "share_of_atoms": 0.333, "formation_energy_eV_per_atom": -0.07, "structure_is_from": "our own calculations"}, {"formula": "LaCo3", "space_group": "R-3m", "share_of_atoms": 0.222, "formation_energy_eV_per_atom": -0.036, "structure_is_from": "Alexandria"}], "energy_above_that_mixture_meV_per_atom": 77}, "structure": {"cell": {"a": 4.186, "b": 17.817, "c": 3.924}, "sites": [["La", "4c", 0, 0.0928, 0.25], ["Mg", "4c", 0, 0.2942, 0.25], ["Co", "4c", 0, 0.4686, 0.25]], "relaxed_in": "r²SCAN", "before_relaxation": {"source": "a calculated one from the Alexandria database", "space_group": "Cmcm", "cell": {"a": 4.007, "b": 17.618, "c": 3.908}, "sites": [["La", "4c", 0, 0.0904, 0.25], ["Mg", "4c", 0, 0.2953, 0.25], ["Co", "4c", 0, 0.4599, 0.25]]}}, "notes_on_the_results": {"notes": ["Learned potentials relaxed some other structures of this formula and put them higher, and DFT didn't calculate them. The nearest is in space group Pnma, and is estimated to lie about 80 meV per atom higher.", "The relaxed crystal is itself among the listed phases, one from Alexandria."]}, "run_times": {"relaxation_and_ground_state": ["The learned potential PET-OMat, first guess at the structure, which DFT may not use (6 atoms): 8 s on 4 vCPUs (Intel Xeon).", "r²SCAN single point, 6 runs (6 atoms): from 11 s (320 k-points, light settings) to 36 s (576 k-points, spin-polarised) on 4 vCPUs (AMD EPYC), summing to 2.1 min.", "r²SCAN single point, 8 runs (12 atoms, spin-polarised): from 10 s (160 k-points, light settings) to 27 s (320 k-points) on 16 vCPUs (AMD EPYC), summing to 2.1 min.", "r²SCAN relaxation, 3 runs (spin-polarised): from 16 s (6 atoms, 270 k-points, 7 steps) to 28 s (6 atoms, 576 k-points, 5 steps) on 16 vCPUs (AMD EPYC), summing to 69 s.", "r²SCAN single point with band energies (12 atoms, 320 k-points, bands at 213 k-points, spin-polarised): 46 s on 16 vCPUs (AMD EPYC).", "Together these used 73 vCPU-minutes."]}}